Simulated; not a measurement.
{"formula": "LuZnSn2", "space_group": "P4/nmm", "property": "optical response and colour of a metal", "method": {"name": "r²SCAN", "program": "dft", "known_error": "In our tests on 21 metals, its reflectance near 633 nm missed the measured one by 4 percentage points in the median, but by 19 to 28 in copper, TiN and AuAl₂, and in an earlier test by 38 in VN."}, "notes": ["The spectrum is that of independent particles, without local fields or spin–orbit coupling. The free electrons' damping isn't calculated, but taken as 0.1 eV. The transitions between bands are smeared by 0.1 eV, and their lifetimes, which would smooth peaks and dips, are left out.", "A reflectance is a flat surface's at normal incidence, and the colour is that of its mirror reflection in daylight. They and ε are means over polarisations. The film is free-standing and has that mean ε, and the sunlight is AM1.5G. The sphere is far smaller than the wavelength, and a value for a range is a mean over photon energy.", "The lowest plasmon is taken as the first energy at which ε₁ rises through zero with an ε₂ under 2, or under 5 if that zero is sharp. The strongest peak of energy loss can lie far higher. Over 8 eV ε₁ often grazes zero, so the plasmon can be many eV wide, and another zero could have counted. Its energy hasn't been tested against measurement.", "The remaining notes are on the crystal's structure and ground state.", "r²SCAN puts grey tin, the reference for Sn, about 0.1 eV per atom too far below white tin, the metal (against the real difference in Mehl et al., arXiv:2010.07168). So a metal's formation energy can be about 0.1 eV too high for each Sn atom, as our fit to measured intermetallics also finds, with a wide scatter. That changes its energy above the hull only where elemental Sn is a competing phase."], "values": {"unscreened_plasma_energy_of_free_electrons_eV": 5.57, "least_unscreened_plasma_energy_over_polarisations_eV": 4.4, "polarisation_of_plasmon_and_onset": "across c", "lowest_plasmon_eV": 14.38, "interband_onset_eV": null, "reflectance_percent": {"450 nm": 61, "550 nm": 58, "633 nm": 55, "650 nm": 55}, "permittivity_at_633_nm": {"ε1": 4.7, "ε2": 26}, "interband_ε2": {"0.5 eV": 83, "0.75 eV": 34, "1 eV": 21, "1.25 eV": 16, "1.5 eV": 18, "2 eV": 26, "3 eV": 22, "5 eV": 7.2}, "colour_CIELAB": {"L*": 81, "a*": -2, "b*": -3, "C*": 3}, "sunlight_absorbed_by_an_opaque_piece_percent": 37, "daylight_through_a_10_nm_film_percent": 15, "width_of_hyperbolic_range_eV": 0.0, "absorption_of_a_small_sphere_in_water_um2_per_um3": {"400 to 700 nm": 10, "700 to 1350 nm": 5.8}, "mean_interband_ε2_from_800_to_2500_nm": 29}, "structure": {"origin_choice": 2, "cell": {"a": 4.287, "c": 9.691}, "sites": [["Lu", "2c", 0.25, 0.25, 0.25], ["Zn", "2a", 0.75, 0.25, 0], ["Sn", "2b", 0.75, 0.25, 0.5], ["Sn", "2c", 0.25, 0.25, 0.8156]], "relaxed_in": "r²SCAN", "starting_structure": "a calculated one from the Materials Project"}, "ground_state": {"method": "r²SCAN", "program": "dft", "energy_above_hull_meV_per_atom": 33, "magnetic_order": "none"}, "notes_on_the_results": {"notes": ["The free electrons' plasma energy is 5.57 eV (6.1 across c and 4.4 along c). The plasmon is given for light polarised across c, where the crystal conducts best. That polarisation's ε₁ first rises through zero at 1.56 eV, but with an ε₂ of 18 that is too damped to count as a plasmon. The lowest zero that is sharp, or has little loss, is the plasmon at 14.38 eV.", "Up to 8 eV, the mean ε₂ of the transitions between bands has a local peak of 29 at 2.3 eV. For light polarised across c, the ε₂ of the transitions between bands is already over 1 at 0.3 eV, the lowest energy that is looked at, so no onset is given. A clear window, in which it stays under 1 just above the plasmon, is looked for only where the plasmon lies under 5 eV.", "At 633 nm, depending on the polarisation, it reflects 53% across c and 59% along c, a contrast of 6 points.", "The absorption of a small sphere of it in water has no strong, clear peak between 0.5 and 5 eV, but rises to 62 μm² per μm³ by 5 eV. The sphere's plasmon needs ε₁ near −3.5 and a small ε₂.", "From 1.27 eV to 1.56 eV, ε₁ is negative for one polarisation and positive for another, and that is the widest of several such stretches. But to count as hyperbolic it has to be larger in size than ε₂ in both, and no such range is 0.05 eV wide. Within that stretch it comes nearest at 1.36 eV, where ε is −6.7 + 17i across c and 6.5 + 17i along c."]}, "run_times": {"this_property": ["r²SCAN single point with independent-particle optics (8 atoms, 300 k-points, 61 empty bands): 25 min on 4 vCPUs (AMD EPYC)."]}}